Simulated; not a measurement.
{"formula": "C11H15N3O3S", "space_group": "P-1", "property": "orbital make-up of the electronic states", "method": {"name": "r²SCAN+rVV10, with Löwdin's projections of the states", "program": "our DFT code", "known_error": "In our tests on 61 crystals, our DFT code and VASP agreed within 0.05 eV on a centre and 1 point on a share nine times in ten, but another choice of orbitals often changes a share by 10 to 60% of itself, and typically moves a centre by 0.1 eV, or by 0.3 for an early metal's d and 0.7 for a metal's p."}, "notes": ["Our DFT code projects the states on free atoms' orbitals, made orthogonal by Löwdin's method, and our own script averages over energy, so counts and shares are approximate.", "A shell's centre is the mean energy of the middle 80% of its filled states, over all its element's atoms, and its marks are the means around their 10% and 90% points. Its count includes its share of the bonds, so a formally empty shell has one too.", "Energies are from the valence-band top, and states are counted down to −12 eV. A shell may have gaps between its marks, so its centre is a mean and needn't be a level. Weight in a distant band can pull a mark far out, and the centre too.", "The shares of the highest filled and the lowest empty state are means over any states that are degenerate with them. Those within 0.3 eV can differ, since a flatter band nearby can outweigh that state.", "The rest of the states lies in shells that aren't named, such as most elements' outer s, or in no orbital, as between the atoms.", "The remaining notes are on the crystal's structure and ground state.", "In a crystal of molecules, the gap in r²SCAN+rVV10 was typically 35 to 45% narrower than by G₀W₀ in our tests."], "caution": "Some of these results are doubtful; see the notes after them.", "structure": {"cell": {"a": 5.479, "b": 10.457, "c": 10.515, "alpha": 82.62, "beta": 76.16, "gamma": 88.64}, "sites": [["C", "2i", -0.0031, 0.2037, 0.4228], ["C", "2i", 0.009, 0.2355, 0.5557], ["C", "2i", 0.015, 0.4827, 0.8394], ["C", "2i", 0.0756, 0.7426, 0.0772], ["C", "2i", 0.1495, 0.6134, 0.0886], ["C", "2i", 0.167, 0.2264, 0.8568], ["C", "2i", 0.1525, 0.0789, 0.2259], ["C", "2i", 0.1692, 0.1093, 0.3581], ["C", "2i", 0.2572, 0.4491, 0.7759], ["C", "2i", 0.2543, 0.8436, -0.0057], ["C", "2i", 0.3343, 0.3212, 0.7831], ["H", "2i", -0.0332, 0.0388, 0.2328], ["H", "2i", 0.0442, 0.4176, 0.1675], ["H", "2i", -0.0386, 0.3357, 0.5681], ["H", "2i", 0.1977, 0.221, 0.5705], ["H", "2i", 0.1205, 0.8267, 0.367], ["H", "2i", 0.1722, 0.1673, 0.1567], ["H", "2i", 0.1781, 0.94, 0.0038], ["H", "2i", 0.2267, 0.1266, 0.8613], ["H", "2i", 0.2955, 0.8282, 0.8905], ["H", "2i", 0.3087, 0.6169, 0.5131], ["H", "2i", 0.3376, 0.5882, 0.038], ["H", "2i", 0.2975, 0.0111, 0.1892], ["H", "2i", 0.4338, 0.8385, 0.0228], ["H", "2i", 0.4135, 0.057, 0.5734], ["H", "2i", 0.522, 0.2961, 0.7322], ["O", "2i", 0.3225, 0.4874, 0.3951], ["O", "2i", 0.4871, 0.9686, 0.3597], ["O", "2i", 0.4767, 0.3501, 0.216], ["N", "2i", 0.1599, 0.7485, 0.6444], ["N", "2i", 0.3344, 0.6638, 0.5889], ["N", "2i", 0.3259, 0.0573, 0.4228], ["S", "2i", 0.4723, 0.5713, 0.6911]], "relaxed_in": "r²SCAN+rVV10", "starting_structure": "a measured one from the Crystallography Open Database"}, "values": {"filled_shells": {"C 2p": {"electrons_per_atom": 2.9, "centre_eV": -4.76, "lower_mark_eV": -8.7, "upper_mark_eV": -1.3}, "H 1s": {"electrons_per_atom": 0.6, "centre_eV": -5.44, "lower_mark_eV": -9.9, "upper_mark_eV": -3.0}, "O 2p": {"electrons_per_atom": 4.7, "centre_eV": -4.16, "lower_mark_eV": -7.9, "upper_mark_eV": -1.7}, "N 2p": {"electrons_per_atom": 3.4, "centre_eV": -4.69, "lower_mark_eV": -9.9, "upper_mark_eV": -0.7}, "S 3p": {"electrons_per_atom": 1.5, "centre_eV": -7.61, "lower_mark_eV": -10.3, "upper_mark_eV": -4.4}}, "shares_within_0.3_eV_of_the_valence_band_top_percent": {"N 2p": 50, "C 2p": 24, "O 2p": 21, "H 1s": 2, "the rest": 3}, "shares_within_0.3_eV_of_the_conduction_band_bottom_percent": {"N 2p": 44, "C 2p": 39, "O 2p": 6, "H 1s": 4, "S 3p": 2, "the rest": 5}, "shares_of_the_highest_filled_state_percent": {"N 2p": 47, "O 2p": 27, "C 2p": 21, "H 1s": 2, "the rest": 2}, "shares_of_the_lowest_empty_state_percent": {"C 2p": 41, "N 2p": 41, "O 2p": 5, "H 1s": 4, "S 3p": 3, "the rest": 5}}, "ground_state": {"method": "r²SCAN+rVV10", "program": "our DFT code", "energy_above_hull_meV_per_atom": 283, "magnetic_order": "none"}, "notes_on_the_results": {"notes": ["What a shell has below the lowest energy that is counted, as in the 2s bands of N, O and F, is left out, so its count can be short. That limit may run through a band here, so the marks and centres of S 3p may depend on it.", "The remaining notes are on the crystal's structure and ground state.", "Its volume ends 10% smaller and its cell's c ends 8% shorter than in the measured structure from which it began. The calculation leaves out thermal and zero-point expansion."]}, "run_times": {"this_property": ["Our DFT code, r²SCAN+rVV10 single point with density of states (66 atoms, 45 k-points, 396-point k-mesh for the density of states): 3.5 min on 16 vCPUs (Intel Xeon)."]}}